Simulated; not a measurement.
{"formula": "GeO", "space_group": "Pca2_1", "property": "point defect", "of": {"defect": "S on O's site"}, "method": {"name": "HSE06 supercell at one k-point, with the atoms held where r²SCAN+rVV10 left them after a search in PBEsol, and corrected for its size", "program": "VASP 6.6.1, with our DFT code for the band gap and the permittivities, and pydefect 0.10.1 for the correction"}, "notes": ["Charges from +2 to −2 were calculated, in a supercell of 64 atoms whose images lie 10.5 Å apart. There, at one mean-value k-point, away from Γ, VASP relaxed 17 defect structures with PBEsol, and then, with r²SCAN+rVV10, the best at each charge that the defect held. A relaxation stops, often at its first step in the second functional, once it is predicted to gain under 4 meV more in the first or 8 meV in the second, and that gain is counted. One that runs out of steps may have up to 50 meV left. The size correction (after Kumagai and Oba) uses a static permittivity of 8.1 to 11.7 by axis.", "An electron that might trap itself beside it wasn't sought. Only the nearest neighbours are listed, so longer bonds may be left out.", "The remaining notes are on the crystal's structure and ground state.", "The gap in r²SCAN+rVV10 is typically 20 to 30% too narrow, by our tests."], "caution": "Some of these results are doubtful; see the notes after them.", "values": {"host_band_gap_eV": 2.71, "stable_charges": null, "transition_levels": [{"charges": "0/-2", "above_valence_band_eV": null, "below_conduction_band_eV": null}]}, "structure": {"cell": {"a": 5.054, "b": 5.268, "c": 4.739}, "sites": [["Ge", "4a", 0.0372, 0.22, 0], ["O", "4a", 0.1232, 0.0951, 0.369]], "relaxed_in": "r²SCAN+rVV10", "starting_structure": "a guess, made by putting other elements into another crystal's structure, and relaxing or resizing it with learned potentials"}, "ground_state": {"method": "r²SCAN+rVV10", "program": "our DFT code", "energy_above_hull_meV_per_atom": 170, "magnetic_order": "none"}, "notes_on_the_results": {"notes": ["VASP then ran HSE06 on two of the defect's structures and on the perfect cell, with the atoms held. Those are the states that were stable in r²SCAN or might become so, and the hybrid hasn't tested any other charge. The valence-band top is the perfect cell's highest level, moved by r²SCAN's step from its k-point to the true top, and the gap of 2.7 eV is HSE06's by our DFT code.", "As the Fermi level rises through the gap, the defect's charge seems to go from 0 to −2. (0/−2) isn't settled: at a charge of −1, its hole might trap itself in so polar a crystal, and no distortion that would trap it was calculated. Whatever that state's energy, the charges 0 and −2 cross 2.36 eV above the valence-band top and 0.36 eV below the conduction-band bottom. The charge of 0 may not be stable at all, since the state at a charge of −1 may lie lower. No positive state was found to be stable in the gap.", "Counting from the valence-band top, the study from r²SCAN+rVV10's energies, in the same gap, has (0/−2) unsettled at 2.23 eV.", "At a charge of 0, it has 3 Ge at 2.35 to 2.41 Å and 1 O at 2.86 Å, where O had 3 Ge at 1.92 to 1.95 Å and 1 O at 2.69 Å, and lies 0.6 Å off the site. At a charge of −2, it has 2 Ge at 2.27 to 2.30 Å, where O had 3 Ge at 1.92 to 1.95 Å (of which 1 Ge is now 3.06 Å away), and one Ge atom has moved 1.3 Å away from the defect's site.", "HSE06 often makes so wide a gap too narrow, by a few tenths of an eV or, in the widest, by over 2 eV, so levels may lie further from one edge or both than is given, and one just inside the true gap may be missed."], "on_the_method": {"known_error": "This sort of defect wasn't checked systematically, but donors' levels deeper than 0.1 eV were 0.3 eV from measured ones on average, and anion vacancies' 0.5 eV."}}, "run_times": {"this_property": ["Our DFT code, r²SCAN single point, 2 runs (8 atoms): 8 s (96 k-points) and 16 s (300 k-points) on 4 vCPUs (AMD EPYC).", "Our DFT code, r²SCAN single point with band energies, 2 runs (8 atoms, 96 k-points): 10 s (bands at 21 k-points) and 19 s (bands at 114 k-points) on 4 vCPUs (AMD EPYC).", "Our DFT code, HSE06 single point with band energies (8 atoms, 5×5×5 k-mesh, bands at 2 k-points): 34 s on 16 vCPUs (AMD EPYC).", "Our DFT code, r²SCAN single point with band energies (8 atoms, 192 k-points, bands at 4 k-points): 9 s on 4 vCPUs (AMD EPYC).", "Our DFT code, r²SCAN DFPT Γ-point phonons, permittivity and Born charges with their ground state (8 atoms, 108 k-points, further k-points of its own for the field's response): 20 s on 16 vCPUs (AMD EPYC).", "pydefect, finite-size charge corrections, 15 runs: 2 to 3 s each on 4 vCPUs (AMD EPYC), summing to 35 s.", "Its runs, timed or not, include those on the perfect crystal, and the semilocal search for the defect's structures."]}}